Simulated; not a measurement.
{"formula": "C6H12CaCoO12", "space_group": "C2/c", "property": "orbital make-up of the electronic states", "method": {"name": "r²SCAN+U+rVV10 (U = 2.3 eV on Co), with Löwdin's projections of the states", "program": "our DFT code", "known_error": "In our tests on eleven compounds of Cr to Ni, VASP's U, which acts on other orbitals than our DFT code's, gave the d states 1 to 9 points more of the valence edge, in one made the lowest empty state another band's, and moved the d states' centre up by up to 0.4 eV and the anion's p down by up to 0.6 in the five where those were compared, while another choice of orbitals often changes a share by 10 to 60% of itself."}, "notes": ["Our DFT code projects the states on free atoms' orbitals, made orthogonal by Löwdin's method, and our own script averages over energy, so counts and shares are approximate.", "A shell's centre is the mean energy of the middle 80% of its filled states, over all its element's atoms, and its marks are the means around their 10% and 90% points. Its count includes its share of the bonds, so a formally empty shell has one too.", "What a shell has below the lowest energy that is counted, as in the 2s bands of N, O and F, is left out, so its count can be short.", "Energies are from the valence-band top, and states are counted down to −12 eV. A shell may have gaps between its marks, so its centre is a mean and needn't be a level. Weight in a distant band can pull a mark far out, and the centre too.", "The U lowers the filled states of the shell that it acts on and raises the empty ones, so these figures depend on its size.", "The shares of the highest filled and the lowest empty state are means over any states that are degenerate with them. Those within 0.3 eV can differ, since a flatter band nearby can outweigh that state.", "The rest of the states lies in shells that aren't named, such as most elements' outer s, or in no orbital, as between the atoms. Most metals' empty p shells aren't projected on, so their neighbours' counts and shares take in part of that weight.", "The empty d shell of Ca is projected on for the shares, and not for the counts.", "The d shell of Ca is wide enough to take in part of the neighbours' states, so its weight in the filled states can be too high.", "The remaining notes are on the crystal's structure and ground state.", "In our tests on oxides, the gap in r²SCAN with a U missed measured ones by 0.5 eV on average, and was about as often too wide as too narrow.", "r²SCAN+U+rVV10 can choose the wrong magnetic order, or give one to a crystal that really has none."], "caution": "The crystal's structure or ground state is in some doubt; see the notes after the results.", "structure": {"cell": {"a": 13.431, "b": 7.531, "c": 12.992, "beta": 119.92}, "sites": [["Ca", "4e", 0, 0.1222, 0.25], ["Co", "4c", 0.25, 0.25, 0], ["H", "8f", 0.0385, 0.1926, 0.9721], ["H", "8f", 0.1027, 0.2982, 0.092], ["H", "8f", 0.111, 0.3843, 0.623], ["H", "8f", 0.1489, 0.3282, 0.4507], ["H", "8f", 0.1661, 0.1404, 0.5092], ["H", "8f", 0.251, 0.339, 0.7395], ["C", "8f", 0.1255, 0.1712, 0.7376], ["C", "8f", 0.1572, 0.4953, 0.2902], ["C", "8f", 0.161, 0.3523, 0.717], ["O", "8f", 0.0706, 0.0713, 0.6495], ["O", "8f", 0.1087, 0.2203, 0.4515], ["O", "8f", 0.1039, 0.2714, 0.0192], ["O", "8f", 0.1142, 0.352, 0.2367], ["O", "8f", 0.1509, 0.1192, 0.8412], ["O", "8f", 0.2, 0.4868, 0.9016]], "relaxed_in": "r²SCAN+U+rVV10 (U = 2.3 eV on Co)", "starting_structure": "a measured one from the Crystallography Open Database"}, "values": {"filled_shells": {"Co 3d": {"electrons_per_atom": 7.2, "centre_eV": -1.94, "lower_mark_eV": -5.0, "upper_mark_eV": -0.1}, "H 1s": {"electrons_per_atom": 0.4, "centre_eV": -6.42, "lower_mark_eV": -8.3, "upper_mark_eV": -3.4}, "C 2p": {"electrons_per_atom": 2.2, "centre_eV": -5.78, "lower_mark_eV": -8.5, "upper_mark_eV": -2.3}, "O 2p": {"electrons_per_atom": 4.9, "centre_eV": -3.83, "lower_mark_eV": -7.8, "upper_mark_eV": -1.3}}, "shares_within_0.3_eV_of_the_valence_band_top_percent": {"Co 3d": 67, "O 2p": 30, "C 2p": 1, "the rest": 2}, "shares_within_0.3_eV_of_the_conduction_band_bottom_percent": {"Co 3d": 80, "C 2p": 10, "O 2p": 6, "H 1s": 2, "Ca 3d": 1, "the rest": 2}, "shares_of_the_highest_filled_state_percent": {"Co 3d": 80, "O 2p": 18, "C 2p": 1, "the rest": 1}, "shares_of_the_lowest_empty_state_percent": {"Co 3d": 85, "C 2p": 8, "O 2p": 5, "H 1s": 1, "the rest": 2}}, "ground_state": {"method": "r²SCAN+U+rVV10", "program": "our DFT code", "energy_above_hull_meV_per_atom": 69, "magnetic_order": "antiferromagnetic", "kind_of_order_is_decided_in_this_method": false}, "notes_on_the_results": {"notes": ["The remaining notes are on the crystal's structure and ground state.", "The magnetic order is undecided, since the lowest states are too close to rank with confidence.", "The electrons with a U may settle in several states, and this is the lowest that a search found in this cell."]}, "run_times": {"this_property": ["Our DFT code, r²SCAN+U+rVV10 single point with density of states, 2 runs (64 atoms, 4×4×4 k-mesh, 9×9×9 k-mesh for the density of states, spin-polarised): 7.8 to 7.9 min each on 16 vCPUs (AMD EPYC).", "Of these, the runs added for the analysis of the shells (methods run: r²SCAN+U+rVV10) used 2.1 vCPU-hours.", "Of these, the runs added for the analysis of the band edges (methods run: r²SCAN+U+rVV10) used 2.1 vCPU-hours.", "A calculation may also rest on runs that weren't added for it."]}}